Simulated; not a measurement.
{"reaction": "[Al(H₂O)₆]³⁺ + C₉H₆NO⁻ ⇌ [Al(C₉H₆NO)(H₂O)₄]²⁺ + 2 H₂O", "what": "Binding of C₉H₆NO⁻, to give Al(III) with 1 × 8-hydroxyquinolinate, at a net charge of +2", "ligand": {"name": "8-hydroxyquinolinate", "as_a_neutral_molecule": "C₉H₇NO", "SMILES_without_its_movable_protons,_and_with_its_donors_numbered": "[O-:1]c1cccc2ccc[n:2]c12"}, "about": "An equilibrium in water at 25 °C and infinite dilution, of the sort that decides what wet etches, cleans and polishes dissolve and keep in solution. A complex here has one central atom, and is given in its lowest form found, with whatever number of bound waters that has. Ions and ligands are crossed to fill series, so many of these species would really precipitate, polymerise or react further, or form too slowly to be seen, and none of that is considered.", "series": ["Binding of C₉H₆NO⁻, to give M(III) with 1 × 8-hydroxyquinolinate, at a net charge of +2", "Binding of L, with a charge of −1, to give Al(III) with 1 × L, at a net charge of +2", "Binding of C₉H₆NO⁻, to give Al(III) with n × 8-hydroxyquinolinate, at a net charge of +3 − n"], "method": {"solvent": "There are two models of the water, both inside a continuum. The fuller one gives each solute 12 explicit outer waters, beyond any that are bound to its centre. The other has no outer waters. The continuum has no hydrogen bonds, and hydrates small or highly charged ions too weakly, so without outer waters a reaction that neutralises charge is often too favourable by many powers of ten.", "structures": "The learned potential OrbMol-v2, with a cheap continuum and corrections from DFT, searched the number of bound waters, the donors, the protons' places, the shape and the conformation. The lowest forms were then relaxed in B3LYP-D4 by PySCF, in C-PCM water with SMD's radii, with def2-SVP on H to F, def2-TZVP on heavier atoms (less the main groups' f functions), and diffuse functions on N, chalcogens and halogens. They were ranked by their free energy in ωB97M-V, the main method, less 8 kJ/mol for each bound water, which is our estimate of its gain from outer waters. The lowest was given outer waters, as were any close second and any likely form with one or two more bound waters, which may last only among outer ones. The lowest of those was then taken, by that method and the potential's vibrations, or by DFT's own where those were in doubt. It's used in every method. The model with no outer waters uses the form from which that cluster was begun, which needn't be its own lowest. Except under its clusters, a species is described below as it is with no outer waters.", "outer_waters": "The learned potential searched about 250 arrangements of the outer waters on that form, and B3LYP-D4 relaxed the whole of the likeliest cluster in which the solute keeps its protons and ligands. Its vibrations are from one-sided differences of DFT's forces, less the potential's estimate of their anharmonic error. A solute X has the chemical potential of X(H₂O)₁₂, less that of (H₂O)₁₂ at a twelfth of the liquid's concentration. One minimum so stands for the liquid's many arrangements. Bound waters may come off as it relaxes, which leaves more than 12 outer ones, and those further ones are subtracted at water's own chemical potential. The solute's conformation isn't searched again among the waters, so it may keep an inner hydrogen bond that they would really open. A free ligand, or an ion with only water's ligands, usually has the mean of two or three independent searches. Any CCSD(T) value with outer waters is ωB97M-V's, plus what CCSD(T) changes in the reaction without them, in which each proton is for this counted as H₃O⁺ less H₂O. There is none if a species has another form among the waters.", "free_energies": "All methods share the terms for nuclear motion: a rigid rotor with B3LYP-D4's unscaled harmonic vibrations, from differences of its forces, with Grimme's free-rotor entropy for modes under about 100 cm⁻¹. Small imaginary wavenumbers, which waters' nearly free turns often give, count as real. The terms include the spin's multiplicity and the symmetry number, which for a complex and its clusters is that of its donors on the nearest ideal polyhedron, halved if it's chiral and its ligand isn't. A linear complex has the whole molecule's, if that is larger. Other forms, conformers and orbital degeneracy aren't counted. Solutes are at 1 mol/L, and water is the pure liquid.", "energies": "Final energies are single points by PySCF, in the def2-TZVPD basis with density fitting, in SMD's continuum of water at 25 °C, with SMD18's radii for Br and I and at least 2 Å for each metal. Elements past Kr have def2's scalar-relativistic core potentials, and there is no other relativity, no spin–orbit coupling and no counterpoise correction. The second continuum is C-PCM, with 1.2 times the van der Waals radii (1.32 Å for H, and at least 2.4 Å for metals) and no surface tensions. The values in a vacuum are on the same structures. There most ions with two or more negative charges don't bind their last electrons, which only the basis holds in. CCSD(T) is a composite estimate of its basis limit in a vacuum, with ωB97M-V's solvation energy added: Hartree–Fock in quadruple zeta, MP2's correlation extrapolated from triple and quadruple zeta (both by PySCF), and Psi4's DLPNO-CCSD(T) less its local MP2 in triple zeta, with its normal cut-offs, but for a tight one on pairs and looser ones on triples. The bases are jun-cc-pV(n+d)Z for H, B to F and Al to Cl, cc-pwCVnZ for the d block, and aug-cc-pwCVnZ less its highest diffuse shell for the heavier p block, with core potentials from Cu on. The d block's outer cores and the heavier p block's d shells are correlated, and other cores are frozen. On 14 small reactions of ours, the local approximation was 0.014 eV (0.6% of their mean size) from canonical CCSD(T) on average, and at most 0.04 eV (3%), and bound every complex a little too weakly.", "water": "With outer waters, a water molecule's chemical potential is the step from (H₂O)₁₂ to (H₂O)₁₃, by the means of about 16 searches of each. Without them, it's that of one molecule in the continuum, at 55.34 mol/L.", "properties": "Charges, spins and Wiberg's bond orders are of ωB97M-V's orbitals in SMD, in intrinsic atomic orbitals that are built on the free atoms' Hartree–Fock orbitals. The frontier levels are that calculation's too, where the lowest empty one is often a diffuse state, and the dipole is about the centre of mass.", "tests": "Of 464 species that were searched again with twice the starts, 13 came out over 14 kJ/mol lower with outer waters, which is 2.5 powers of ten in a constant, and 13 as much higher. The largest fall was 25 kJ/mol. Of 925 searches of outer waters on ions that had several, 1 ended over 25 kJ/mol above their middle one, or the lower of two. Such a stray is left out, but wouldn't be noticed in a complex with a ligand, which nearly always has only one. In 189 reactions with no outer waters, ωB97M-V/def2-QZVPPD was 2.9 kJ/mol from the main method on average (4.2% of their free energies' mean size). In 189 reactions with no outer waters, ωB97M-V by Psi4 was 0.9 kJ/mol from the main method on average (1.3% of their free energies' mean size).", "runs": "The runs below include those on rival forms, whose warnings needn't apply to the forms that are used."}, "results": [{"model": "with 12 outer waters", "equation": "[Al(H₂O)₆]³⁺ + C₉H₆NO⁻ ⇌ [Al(C₉H₆NO)(H₂O)₄]²⁺ + 2 H₂O", "known_error": "Against 553 binding constants that were measured, or follow from measured constants, ωB97M-V's values with 12 outer waters were 2.5 powers of ten off on average (50% of their mean size), with a mean error of +1.8. The other methods' average misses were: PBE0-D3(BJ) 3.3, r²SCAN-D4 2.9, CCSD(T) 2.5 (on 131). Between like-charged cases that differ only in the ion or the ligand, the 2741 changes were off by 67% of their measured mean size, and 92% of the 1754 of a power of ten or more had the right sign. Within one oxidation state, the 2708 changes were off by 67% of their measured mean size, and 92% of the 1736 of a power of ten or more had the right sign. The check of ωB97M-V, whose marks were 2 powers of ten, 50% and 85%, was missed. For the 172 with a ligand that we class, like this one, as binding by two donors, the mean error was +2.3, with a standard deviation of 1.8. For the 51 with this case's charges, the mean error was +0.3, with a standard deviation of 2.1. For the 10 with this ion, the mean error was +3.8, with a standard deviation of 4.7. For the 4 with this ligand, the mean error was +1.2.", "scatter": "Independent searches of one solute's outer waters scatter by about 6 kJ/mol, which here is a standard deviation of about 1.3 in the value.", "log₁₀ K of binding": {"ωB97M-V": 11.4, "PBE0-D3(BJ)": 12.5, "r²SCAN-D4": 10.2, "CCSD(T)": 11.5}, "agreement": "The 4 methods agree in sign, and span 2.3, or 20% of ωB97M-V's value. They share the structures and the model of the water, whose errors aren't in that spread."}, {"model": "with no outer waters", "equation": "[Al(H₂O)₆]³⁺ + C₉H₆NO⁻ ⇌ [Al(C₉H₆NO)(H₂O)₄]²⁺ + 2 H₂O", "known_error": "Against 553 binding constants that were measured, or follow from measured constants, ωB97M-V's values with no outer waters were 9.3 powers of ten off on average (185% of their mean size), with a mean error of +9.3. The other methods' average misses were: PBE0-D3(BJ) 10.0, r²SCAN-D4 10.1, LC-ωPBE-D3(BJ) 10.4, CCSD(T) 9.1 (on 188). Between like-charged cases that differ only in the ion or the ligand, the 2741 changes were off by 121% of their measured mean size, and 93% of the 1754 of a power of ten or more had the right sign. Within one oxidation state, the 2708 changes were off by 120% of their measured mean size, and 93% of the 1736 of a power of ten or more had the right sign. The check of ωB97M-V, whose marks were 2 powers of ten, 50% and 85%, was missed. For the 172 with a ligand that we class, like this one, as binding by two donors, the mean error was +9.8, with a standard deviation of 4.6. For the 51 with this case's charges, the mean error was +10.5, with a standard deviation of 5.4. For the 10 with this ion, the mean error was +20.4, with a standard deviation of 11.9. For the 4 with this ligand, the mean error was +11.1.", "log₁₀ K of binding": {"ωB97M-V": 24.4, "PBE0-D3(BJ)": 24.6, "r²SCAN-D4": 23.1, "LC-ωPBE-D3(BJ)": 26.1, "CCSD(T)": 24.5}, "agreement": "The 5 methods agree in sign, and span 3.0, or 12% of ωB97M-V's value. They share the structures and the model of the water, whose errors aren't in that spread.", "in_another_continuum": {"ωB97M-V in C-PCM": 33.0}}], "free_energy's_parts_kJ_per_mol": {"ωB97M-V energy in a vacuum": -1420.1, "ωB97M-V SMD solvation": 1294.1, "B3LYP-D4 nuclear motion, with spin and symmetry": -13.1, "total with no outer waters": -139.1, "ωB97M-V change to the model with outer waters": 74.1, "total with 12 outer waters": -65.0}, "species": [{"species": "[Al(H₂O)₆]³⁺", "spin": "singlet", "coordination_number": 6, "shape": "octahedral", "bonds_to_the_centre": [{"donor": "H₂O", "B3LYP-D4_lengths_Å": [1.901, 1.901, 1.902, 1.902, 1.902, 1.903], "ωB97M-V_bond_orders": [0.38, 0.38, 0.38, 0.38, 0.37, 0.38]}], "ωB97M-V_charges_e": {"Al": 1.6, "H₂O, on average": 0.23}, "most_positive_proton": {"on": "O", "ωB97M-V_charge_e": 0.462, "B3LYP-D4_bond_length_Å": 0.973}, "ωB97M-V_levels_eV": {"highest filled": -13.354, "lowest empty": 0.156}, "ωB97M-V_dipole_D": 2.11, "ωB97M-V_SMD_solvation_energy_kJ_per_mol": -1971.8, "CCSD_T1_diagnostic": 0.008, "B3LYP-D4_zero_point_energy_kJ_per_mol": 400.5, "B3LYP-D4_symmetric_stretch_of_the_bonds_to_the_centre_cm⁻¹": 475, "symmetry_number": 24, "searched": {"relaxations by the learned potential": 264, "constitutions ranked by DFT": 7, "forms that DFT began to relax": 2}, "its_clusters_with_outer_waters": [{"hydrogen_bonds_given_to_the_outer_waters": 12, "hydrogen_bonds_taken_from_them": 1, "ωB97M-V_charge_on_them_e": 1.05, "B3LYP-D4_bonds_to_the_centre_Å": {"H₂O": [1.897, 1.899, 1.904, 1.906, 1.91, 1.936]}, "ωB97M-V_chemical_potential_less_that_with_no_outer_waters_kJ_per_mol": -100.9}, {"hydrogen_bonds_given_to_the_outer_waters": 12, "hydrogen_bonds_taken_from_them": 1, "ωB97M-V_charge_on_them_e": 1.06, "B3LYP-D4_bonds_to_the_centre_Å": {"H₂O": [1.897, 1.903, 1.908, 1.912, 1.913, 1.917]}, "ωB97M-V_chemical_potential_less_that_with_no_outer_waters_kJ_per_mol": -102.1}, {"hydrogen_bonds_given_to_the_outer_waters": 12, "hydrogen_bonds_taken_from_them": 1, "ωB97M-V_charge_on_them_e": 1.04, "B3LYP-D4_bonds_to_the_centre_Å": {"H₂O": [1.903, 1.906, 1.907, 1.907, 1.916, 1.925]}, "ωB97M-V_chemical_potential_less_that_with_no_outer_waters_kJ_per_mol": -100.4}]}, {"species": "C₉H₆NO⁻", "spin": "singlet", "ωB97M-V_most_negative_donor's_charge_e": -0.83, "ωB97M-V_levels_eV": {"highest filled": -7.036, "lowest empty": 0.799}, "ωB97M-V_dipole_D": 12.51, "ωB97M-V_SMD_solvation_energy_kJ_per_mol": -272.2, "CCSD_T1_diagnostic": 0.0144, "B3LYP-D4_zero_point_energy_kJ_per_mol": 333.5, "symmetry_number": 1, "searched": {"relaxations by the learned potential": 132, "constitutions ranked by DFT": 1, "forms that DFT began to relax": 2}, "its_clusters_with_outer_waters": [{"hydrogen_bonds_given_to_the_outer_waters": 0, "hydrogen_bonds_taken_from_them": 4, "ωB97M-V_charge_on_them_e": -0.4, "ωB97M-V_chemical_potential_less_that_with_no_outer_waters_kJ_per_mol": -20.0}, {"hydrogen_bonds_given_to_the_outer_waters": 0, "hydrogen_bonds_taken_from_them": 4, "ωB97M-V_charge_on_them_e": -0.38, "ωB97M-V_chemical_potential_less_that_with_no_outer_waters_kJ_per_mol": -22.4}, {"hydrogen_bonds_given_to_the_outer_waters": 0, "hydrogen_bonds_taken_from_them": 4, "ωB97M-V_charge_on_them_e": -0.4, "ωB97M-V_chemical_potential_less_that_with_no_outer_waters_kJ_per_mol": -19.9}]}, {"species": "[Al(C₉H₆NO)(H₂O)₄]²⁺", "spin": "singlet", "coordination_number": 6, "shape": "octahedral", "opposite_each_other": ["H₂O and H₂O", "H₂O and phenolic O of C₉H₆NO", "H₂O and ring N of C₉H₆NO"], "bonds_to_the_centre": [{"donor": "phenolic O of C₉H₆NO", "B3LYP-D4_lengths_Å": [1.831], "ωB97M-V_bond_orders": [0.48]}, {"donor": "ring N of C₉H₆NO", "B3LYP-D4_lengths_Å": [1.986], "ωB97M-V_bond_orders": [0.39]}, {"donor": "H₂O", "B3LYP-D4_lengths_Å": [1.914, 1.92, 1.952, 1.957], "ωB97M-V_bond_orders": [0.37, 0.36, 0.35, 0.35]}], "ωB97M-V_charges_e": {"Al": 1.5, "C₉H₆NO": -0.4, "H₂O, on average": 0.22}, "most_positive_proton": {"on": "O", "ωB97M-V_charge_e": 0.458, "B3LYP-D4_bond_length_Å": 0.973}, "ωB97M-V_levels_eV": {"highest filled": -8.224, "lowest empty": -0.182}, "ωB97M-V_dipole_D": 22.14, "ωB97M-V_SMD_solvation_energy_kJ_per_mol": -888.4, "CCSD_T1_diagnostic": 0.0113, "B3LYP-D4_zero_point_energy_kJ_per_mol": 612.1, "symmetry_number": 1, "searched": {"relaxations by the learned potential": 176, "constitutions ranked by DFT": 16, "forms that DFT began to relax": 9}, "other_forms": [{"form": "[Al(C₉H₇NO)(OH)(H₂O)₄]²⁺", "spin": "singlet", "shape": "octahedral", "donors": {"phenolic O of C₉H₇NO": 1, "H₂O": 4, "OH": 1}, "the_ligands'_movable_protons_are_on": {"ring N": 1}, "free_energy_above_it_with_no_outer_waters_kJ_per_mol": {"ωB97M-V": 10.7, "PBE0-D3(BJ)": 8.0, "r²SCAN-D4": 2.5, "LC-ωPBE-D3(BJ)": 13.4}}], "B3LYP-D4_harmonic_wavenumbers_cm⁻¹": "53 77 99 113 130 153 168 173 194 205 212 221 241 241 264 278 301 312 318 335 366 382 417 423 462 472 484 496 507 516 567 596 617 658 670 700 705 718 730 777 778 812 817 869 918 938 988 1015 1033 1058 1078 1127 1146 1182 1247 1253 1309 1370 1410 1446 1449 1502 1542 1590 1594 1600 1611 1634 1646 1662 3185 3198 3200 3206 3218 3228 3725 3728 3731 3739 3793 3800 3802 3813", "B3LYP-D4_atoms_Å": "Al 0.000 0.000 0.000; O 1.145 -1.227 -0.734; C 2.341 -0.736 -1.053; C 3.380 -1.448 -1.635; C 4.610 -0.802 -1.922; C 4.826 0.536 -1.643; C 3.785 1.298 -1.047; C 3.863 2.673 -0.707; C 2.777 3.307 -0.130; C 1.595 2.579 0.118; N 1.496 1.291 -0.190; C 2.557 0.647 -0.761; H 3.244 -2.507 -1.868; H 5.409 -1.390 -2.380; H 5.779 1.017 -1.871; H 4.786 3.223 -0.906; H 2.816 4.363 0.139; H 0.721 3.049 0.572; O 0.532 -0.364 1.848; O -0.699 0.580 -1.728; O -1.197 1.279 0.787; O -1.369 -1.336 0.067; H 1.472 -0.532 2.033; H -1.134 -2.279 0.020; H -0.721 1.523 -1.966; H -1.350 1.328 1.746; H -1.510 0.178 -2.082; H 0.028 -1.023 2.357; H -1.998 1.592 0.335; H -2.141 -1.250 0.651", "forms_compared_with_outer_waters": {"about": "Each is from its own search, and as DFT left it. Their free energies are by ωB97M-V and the learned potential's vibrations, and are unsure by about 10 kJ/mol. ", "forms": [{"form": "[Al(C₉H₆NO)(H₂O)₄]²⁺", "spin": "singlet", "shape": "octahedral", "donors": {"phenolic O of C₉H₆NO": 1, "ring N of C₉H₆NO": 1, "H₂O": 4}, "free_energy_kJ_per_mol": 0}, {"form": "[Al(C₉H₇NO)(OH)(H₂O)₄]²⁺", "spin": "singlet", "shape": "octahedral", "donors": {"phenolic O of C₉H₇NO": 1, "H₂O": 4, "OH": 1}, "the_ligands'_movable_protons_are_on": {"ring N": 1}, "free_energy_kJ_per_mol": 11}]}, "its_clusters_with_outer_waters": [{"hydrogen_bonds_given_to_the_outer_waters": 8, "hydrogen_bonds_taken_from_them": 1, "ωB97M-V_charge_on_them_e": 0.62, "B3LYP-D4_bonds_to_the_centre_Å": {"phenolic O of C₉H₆NO": [1.866], "ring N of C₉H₆NO": [2.025], "H₂O": [1.896, 1.899, 1.915, 1.946]}, "ωB97M-V_chemical_potential_less_that_with_no_outer_waters_kJ_per_mol": -65.9}], "the_first_cluster's_B3LYP-D4_atoms_Å": "Al 0.000 0.000 0.000; O 1.283 -1.181 -0.665; C 2.420 -0.625 -1.078; C 3.505 -1.304 -1.613; C 4.661 -0.586 -2.011; C 4.756 0.788 -1.889; C 3.663 1.516 -1.345; C 3.623 2.922 -1.161; C 2.498 3.514 -0.617; C 1.397 2.712 -0.247; N 1.409 1.396 -0.409; C 2.508 0.795 -0.945; H 3.462 -2.389 -1.725; H 5.501 -1.147 -2.429; H 5.654 1.325 -2.201; H 4.486 3.527 -1.452; H 2.443 4.593 -0.466; H 0.496 3.149 0.186; O 0.681 -0.202 1.812; O -0.737 0.336 -1.736; O -1.170 1.281 0.766; O -1.172 -1.471 0.259; H 1.318 -0.950 2.012; H -1.356 -2.137 -0.460; H -0.841 1.253 -2.097; H -1.474 1.133 1.695; H -1.563 -0.153 -2.027; H 0.012 -0.168 2.529; H -1.899 1.745 0.249; H -2.013 -1.367 0.784; O -1.524 2.618 -2.893; H -1.984 2.145 -3.635; H -1.018 3.344 -3.285; O -2.933 -0.896 -2.552; H -3.577 -0.632 -1.853; H -2.657 -1.818 -2.352; O 2.422 -2.145 2.283; H 2.331 -2.558 3.155; H 2.184 -2.846 1.635; O -4.475 0.181 -0.534; H -5.426 0.323 -0.656; H -4.054 1.078 -0.575; O -2.885 0.997 -4.588; H -2.910 0.226 -3.977; H -2.410 0.685 -5.373; O 0.585 -4.317 -2.451; H 0.568 -5.261 -2.671; H 1.012 -4.262 -1.566; O 1.432 -3.696 0.146; H 1.325 -2.758 -0.181; H 0.580 -3.915 0.553; O -1.684 0.263 3.188; H -2.436 -0.271 2.843; H -1.989 0.691 4.001; O -1.777 -3.239 -1.657; H -2.332 -3.961 -1.324; H -0.958 -3.672 -2.016; O -3.443 -1.126 1.609; H -3.949 -1.928 1.812; H -3.947 -0.648 0.900; O -3.036 2.476 -0.614; H -2.581 2.682 -1.464; H -3.362 3.331 -0.240; O -3.954 4.831 0.435; H -4.772 4.712 0.942; H -3.330 5.220 1.069"}], "run_times": ["a search by a learned potential (OrbMol-v2, with a cheap continuum), with single points by B3LYP-D4 in C-PCM water in PySCF, 3 runs (3 to 22 atoms): 18 to 168 s each on 8 vCPUs (AMD EPYC).", "relaxation of the likeliest forms by B3LYP-D4 in C-PCM water, in PySCF, 2 runs (17 to 19 atoms): 82 to 181 s each on 8 vCPUs (AMD EPYC).", "a search by a learned potential (OrbMol-v2, with a cheap continuum), with single points and forces by B3LYP-D4 in C-PCM water in PySCF, 2 runs (22 to 33 atoms): 209 to 1,579 s each on 8 vCPUs (AMD EPYC).", "relaxation of the likeliest forms by B3LYP-D4 in C-PCM water, in PySCF (3 atoms): 17 s on 4 vCPUs (AMD EPYC).", "vibrations by B3LYP-D4 in C-PCM water, in PySCF (3 atoms): 5 s on 4 vCPUs (AMD EPYC).", "def2-TZVPD single points in PySCF, in four functionals in SMD water, and in ωB97M-V also in C-PCM and a vacuum, 4 runs (3 to 19 atoms): 11 to 457 s each on 4 vCPUs (AMD EPYC, Intel Xeon).", "vibrations by B3LYP-D4 in C-PCM water, in PySCF, 3 runs (17 to 30 atoms): 289 to 1,527 s each on 16 vCPUs (AMD EPYC).", "a search of outer waters by a learned potential (OrbMol-v2, with a cheap continuum), 8 runs (53 to 69 atoms): 682 to 1,979 s each on 32 vCPUs (AMD EPYC, Intel Xeon).", "relaxation with outer waters by B3LYP-D4 in C-PCM water, in PySCF, 6 runs (53 to 55 atoms): 499 to 1,426 s each on 16 vCPUs (AMD EPYC, Intel Xeon).", "vibrations with outer waters by B3LYP-D4 in C-PCM water, in PySCF, 16 runs (53 to 66 atoms): 1,489 to 3,839 s each on 32 vCPUs (AMD EPYC, Intel Xeon).", "def2-TZVPD single points in PySCF, in three functionals in SMD water, 3 runs (55 atoms): 827 to 2,255 s each on 16 vCPUs (AMD EPYC).", "def2-TZVPD single points in PySCF, in three functionals in SMD water, 4 runs (53 to 66 atoms): 649 to 2,074 s each on 32 vCPUs (AMD EPYC).", "relaxation of the likeliest forms by B3LYP-D4 in C-PCM water, in PySCF (33 atoms): 1,939 s on 16 vCPUs (AMD EPYC).", "def2-TZVPD single points in PySCF, in four functionals in SMD water, and in ωB97M-V also in C-PCM and a vacuum, 4 runs (30 to 33 atoms): 888 to 1,268 s each on 8 vCPUs (AMD EPYC).", "vibrations by B3LYP-D4 in C-PCM water, in PySCF (33 atoms): 1,212 s on 32 vCPUs (AMD EPYC).", "relaxation with outer waters by B3LYP-D4 in C-PCM water, in PySCF, 2 runs (66 to 69 atoms): 554 to 954 s each on 32 vCPUs (AMD EPYC).", "def2-TZVPD single points in PySCF, in three functionals in SMD water (69 atoms): 1,209 s on 60 vCPUs (Intel Xeon)."]}